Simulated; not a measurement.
{"formula": "LaPdAl5", "space_group": "P4/mmm", "property": "relaxed structure and formation energy", "method": {"name": "r²SCAN", "program": "dft", "known_error": "On alloys and other crystals with few anions or none in our tests, it missed measured formation enthalpies by 0.05 eV per atom and volumes by 1.5% on average. Its competing phases and elements may have used any of our builds. Put on one zero, their energies agreed within 0.13 meV per atom in nine of ten, but about one magnetic run in fifty ended in another state."}, "notes": ["A learned potential took the relaxation's first steps, and DFT finished it. No distortion of lower symmetry was looked for, except any that an order of spins or orbitals brings, so the crystal may be unstable against one.", "The hull is built from a list of measured and predicted phases of these elements, in the same method. Most of those were relaxed by a learned potential and then loosely by DFT, which in a few left the potential's cell as it was.", "In our tests the cohesive energies of 22 transition metals missed by 0.4 eV per atom on average, and a compound carries its elements' errors in proportion.", "The states at the Fermi level are averaged over about 0.1 eV.", "A label such as Al1 counts that element's sites, in the structure's order.", "The formation energy is relative to double hcp La, fcc Pd (ferromagnetic in r²SCAN, unlike the real metal; the moments lower that metal by about 10 meV per Pd atom) and fcc Al.", "Our list of phases has no other structure of this formula, so none was compared."], "values": {"formation_energy_eV_per_atom": -0.477, "energy_above_hull_meV_per_atom": 122, "cohesive_energy_eV_per_atom": 4.19, "band_gap_eV": 0.0, "states_at_fermi_level_per_eV_per_atom": 0.35, "unenhanced_sommerfeld_coefficient_mJ_per_K2_per_mol_of_atoms": 0.83, "density_g_per_cm3": 4.61, "volume_Å3_per_atom": 19.56, "magnetic_order": "none", "dimensions_of_bonding": 3, "is_polar": false, "nearest_neighbours_Å": {"Pd–Al": 2.59, "Al–Al": 2.74, "La–Al": 3.09}, "neighbours": {"La": "12 Al (8 at 3.09 and 4 at 3.11 Å) and 2 Pd at 3.54 Å", "Pd": "8 Al at 2.59 Å and 2 La at 3.54 Å", "Al1": "8 Al at 3.09 Å and 4 La at 3.11 Å [cuboctahedron]", "Al2": "2 Pd at 2.59 Å, 7 Al (1 at 2.74, 2 at 3.09 and 4 at 3.11 Å) and 2 La at 3.09 Å"}, "lowest_mixture_of_other_formulas": [{"formula": "LaPd2Al8", "space_group": "C2/m", "share_of_atoms": 0.524, "formation_energy_eV_per_atom": -0.589, "structure_is_by_analogy": true}, {"formula": "La2PdAl7", "space_group": "I4_1md", "share_of_atoms": 0.476, "formation_energy_eV_per_atom": -0.611, "structure_is_by_analogy": true}], "energy_above_that_mixture_meV_per_atom": 122}, "structure": {"cell": {"a": 4.396, "c": 7.083}, "sites": [["La", "1a", 0, 0, 0], ["Pd", "1b", 0, 0, 0.5], ["Al", "1c", 0.5, 0.5, 0], ["Al", "4i", 0, 0.5, 0.3067]], "relaxed_in": "r²SCAN", "before_relaxation": {"source": "a calculated one from the Open Quantum Materials Database", "space_group": "P4/mmm", "cell": {"a": 4.411, "c": 7.095}, "sites": [["La", "1a", 0, 0, 0], ["Pd", "1b", 0, 0, 0.5], ["Al", "1c", 0.5, 0.5, 0], ["Al", "4i", 0, 0.5, 0.3052]]}}, "notes_on_the_results": {"notes": ["No moments survive from a start with parallel spins."]}, "run_times": {"relaxation_and_ground_state": ["The learned potential PET-MAD, first guess at the structure, which DFT may not use (7 atoms): 16 s on 4 vCPUs (AMD EPYC).", "r²SCAN single point, 4 runs (7 atoms): from 5 s (256 k-points, spin-polarised, light settings) to 11 s (640 k-points) on 4 vCPUs (AMD EPYC), summing to 34 s.", "r²SCAN relaxation (7 atoms, 294 k-points, 5 steps): 17 s on 4 vCPUs (AMD EPYC).", "r²SCAN relaxation (7 atoms, 640 k-points, 3 steps): 10 s on 16 vCPUs (Intel Xeon).", "r²SCAN single point with band energies (7 atoms, 384 k-points, bands at 165 k-points): 14 s on 4 vCPUs (AMD EPYC).", "Together these used 8.1 vCPU-minutes."]}}